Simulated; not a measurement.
{"formula": "Rh5Zn", "space_group": "P4/mmm", "property": "orbital make-up of the electronic states", "method": {"name": "r²SCAN, with Löwdin's projections of the states", "program": "our DFT code", "known_error": "In our tests on 61 crystals, our DFT code and VASP agreed within 0.05 eV on a centre and 1 point on a share nine times in ten, but another choice of orbitals often changes a share by 10 to 60% of itself, and typically moves a centre by 0.1 eV, or by 0.3 for an early metal's d and 0.7 for a metal's p."}, "notes": ["Our DFT code projects the states on free atoms' orbitals, made orthogonal by Löwdin's method, and our own script averages over energy, so counts and shares are approximate.", "A shell's centre is the mean energy of the middle 80% of its filled states, over all its element's atoms, and its marks are the means around their 10% and 90% points. Its count includes its share of the bonds, so a formally empty shell has one too.", "In our tests against measurement (in arXiv:1505.05245 and arXiv:2007.11150), r²SCAN put the d states of Zn and Cd 1.6 to 3.2 eV too high.", "Energies are from the Fermi level, and states are counted down to −12 eV, or −17 for Zn 3d. A shell may have gaps between its marks, so its centre is a mean and needn't be a level. Weight in a distant band can pull a mark far out, and the centre too.", "Densities of states are of both spins, and are converged to about 5%, except beside narrow peaks and in dips. Those at the Fermi level are averaged over about 0.1 eV, so beside a steep edge they take in its tail.", "The rest of the states lies in shells that aren't named, such as most elements' outer s, or in no orbital, as between the atoms. Most metals' empty p shells aren't projected on, so their neighbours' counts and shares take in part of that weight."], "structure": {"cell": {"a": 2.708, "c": 11.155}, "sites": [["Rh", "1a", 0, 0, 0], ["Rh", "2g", 0, 0, 0.3362], ["Rh", "2h", 0.5, 0.5, 0.1697], ["Zn", "1d", 0.5, 0.5, 0.5]], "relaxed_in": "r²SCAN", "starting_structure": "a calculated one from the Alexandria database"}, "values": {"filled_shells": {"Rh 4d": {"electrons_per_atom": 8.2, "centre_eV": -2.95, "lower_mark_eV": -5.4, "upper_mark_eV": -0.6}, "Zn 3d": {"electrons_per_atom": 10.0, "centre_eV": -7.19, "lower_mark_eV": -7.6, "upper_mark_eV": -6.3}}, "states_at_the_fermi_level_per_eV_per_atom": 1.27, "mean_states_per_eV_per_atom_in_ranges_from_the_fermi_level": {"−1.5 to 0 eV": 1.17, "−0.3 to 0 eV": 1.17, "0 to 0.3 eV": 1.22, "0 to 1.5 eV": 0.83}, "shares_at_the_fermi_level_percent": {"Rh 4d": 94, "the rest": 6}, "states_at_the_fermi_level_per_eV_per_atom_of_its_element": {"Rh 4d": 1.43, "Zn 3d": 0.033}}, "ground_state": {"method": "r²SCAN", "program": "our DFT code", "energy_above_hull_meV_per_atom": 46, "magnetic_order": "none"}, "notes_on_the_results": {"notes": ["Within 1.5 eV of the Fermi level the density of states, per eV and atom and averaged over about 0.1 eV, is highest (1.42) at −1.15 eV. Within 1.5 eV of the Fermi level it is lowest (0.27) at the upper end of that range."]}, "run_times": {"this_property": ["Our DFT code, r²SCAN single point with density of states (6 atoms, 676 k-points, 3,456-point k-mesh for the density of states): 20 s on 4 vCPUs (AMD EPYC)."]}}